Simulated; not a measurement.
{"material": "amorphous SiO₂/largely crystalline HfO₂ with an oxide layer of 75% Lu and 25% Zr", "family": "dipole layers between amorphous silica and largely crystalline hafnia", "design": {"dopant": "Lu", "codopant": "Zr", "share": 25}, "added_cations_1e14_per_cm2": {"Lu": 5.44, "Zr": 1.81}, "method": "Learned potentials made this structure. NEP89 quenched the two films, and PET-MAD relaxed them, and then, with every mass set to 25 u, melted the middle of the stack at 5000 K, held it at 3200 K for 4.5 ps, cooled it to 1400 K in 9 ps and then to 100 K, and relaxed it. r²SCAN at 500 eV (PAW, Γ point, dipole correction) then relaxed it for up to 12 steps, towards 0.12 eV/Å. Atoms tagged 0 stayed where the potentials put them, and those tagged 2 moved as one body. The undoped stacks' and crystalline oxides' values were calculated beforehand in the DFT code, with the same PAW files. A threshold shift is the vacuum step of a blank, which is the same stack with a layer of HfO₂, less this stack's.", "check_against_measurements": "This method missed its check: for six elements, differences between mean shifts were 0.32 V off, where 0.25 was allowed and predicting no change gives 0.44. That supports a large change's direction, and not its size. The other quantities are unchecked. No measured shift was compared for Lu. No measured shift was compared for Zr.", "limits": "There is no silicon channel, gate metal or fixed charge, and the layer was put at the interface by hand. The potentials have no explicit long-range electrostatics. PET-MAD's energies favour large dipoles more than r²SCAN's do, so it probably exaggerates differences between layers. The slab's free faces can set its gap. The melt's height is fixed by an assumed volume for each oxide, which the added thickness mostly repeats.", "note": "This is one small glass. Its step scatters from glass to glass by 0.6 to 1.2 V, depending on the layer, so only the mean of many is a prediction. A state's shares are as the DFT code divides it among the atoms, and another division would give other shares.", "zero_of_the_shifts": "The blank only adds HfO₂ to HfO₂, which should shift nothing, yet its vacuum step lies 0.26 ± 0.05 V from that of the stack with no layer, for an unknown cause. So the zero of these shifts is unsure by about that much, and those from the blank were mostly more negative than the measured ones. This layer's mean shift is negative from the blank and positive from the stack with no layer, so the calculation doesn't show which way it moves a threshold.", "threshold_shift_of_all_cells_V": {"mean": -0.255, "standard_error": 0.071, "cells": 127, "mean_from_the_stack_with_no_layer": 0.009}, "r2SCAN": {"vacuum_step_hafnia_less_silica_eV": -1.528, "slab_gap_eV": 4.311, "highest_filled_state_shares": {"O": 0.91, "Si": 0.0, "Hf": 0.03, "Lu": 0.05, "Zr": 0.01}, "lowest_empty_state_shares": {"O": 0.4, "Si": 0.0, "Hf": 0.6, "Lu": 0.0, "Zr": 0.0}, "threshold_shift_V": 0.114, "largest_force_left_eV_per_angstrom": 1.183, "dopants": {"Lu": {"effective_coordination_number": 4.78, "oxygen_bond_angstrom": 2.175, "share_of_its_oxygens_on_Si": 0.59, "share_of_its_oxygens_on_Hf": 0.44}, "Zr": {"effective_coordination_number": 4.97, "oxygen_bond_angstrom": 2.066, "share_of_its_oxygens_on_Si": 0.0, "share_of_its_oxygens_on_Hf": 0.82}}, "Si_O_Si_bridges": 41, "oxygens_on_one_Si": 14, "O_O_bonds": 0}, "structure_from_the_learned_potentials": {"cell_angstrom": [10.5, 10.5, 29.0], "elements": "O O O O O Si Si O Si Si Si O Si Si O O O Si O Si Si O O Si Si Si O O O O O Si O O O O O O O O Si O O O Si O O O O O O O O Si O O O Si Si O Si Si Si O Si O Si O O O O O Hf O O O Hf O Hf O O O O O O O Hf O O O Hf Hf O O O O Hf O O O O O O Hf Hf O Hf O Hf O O Hf O O Hf Hf O O Hf O Hf O Hf O Hf O Hf O O Hf O Hf O O Hf O O O O O O O Hf Hf O Lu Lu O Zr Lu O Lu O Lu Zr O O O O O O O O Lu O", "tags": "101011000000111100101101001100010011001110100001010111001011010010110110211222221212112212212221212111111112222111222112211211122212121221211211111111111111111111111", "positions_angstrom": [[0.16, 8.278, 11.541], [6.463, 9.793, 5.298], [6.495, 7.848, 12.191], [7.145, 3.904, 5.679], [4.891, 5.764, 12.205], [9.275, 0.825, 9.017], [5.062, 9.721, 6.136], [4.737, 3.018, 6.222], [2.286, 0.317, 6.216], [1.471, 7.931, 7.485], [6.609, 5.971, 8.571], [3.157, 4.156, 7.952], [8.761, 4.423, 11.958], [9.656, 9.007, 12.727], [1.232, 8.187, 9.093], [9.325, 4.633, 10.442], [5.326, 6.929, 8.197], [5.747, 4.28, 6.414], [3.211, 8.992, 12.32], [3.699, 2.698, 7.412], [0.617, 9.181, 10.204], [2.934, 1.13, 12.765], [3.79, 0.089, 5.58], [0.751, 4.808, 13.957], [8.681, 3.822, 6.247], [6.807, 9.943, 8.566], [9.802, 9.956, 9.694], [1.602, 10.318, 10.77], [4.597, 8.189, 6.026], [6.177, 4.528, 7.965], [0.676, 4.201, 8.591], [4.122, 2.068, 10.207], [8.748, 3.639, 7.867], [8.982, 10.395, 5.359], [9.368, 7.838, 13.802], [6.684, 6.044, 10.141], [1.889, 9.407, 6.928], [8.011, 6.479, 7.851], [9.775, 2.17, 9.762], [7.646, 0.805, 8.956], [2.186, 4.244, 9.267], [4.516, 2.015, 8.631], [2.314, 0.922, 15.219], [9.978, 0.842, 7.575], [9.97, 1.032, 5.959], [5.452, 10.163, 7.675], [8.366, 7.775, 5.536], [2.632, 2.883, 10.201], [2.732, 6.909, 7.233], [0.214, 10.017, 13.388], [0.962, 0.732, 5.352], [4.92, 2.865, 11.374], [4.021, 0.486, 10.548], [2.982, 10.423, 11.644], [9.45, 2.54, 5.6], [2.49, 1.681, 7.089], [8.398, 9.599, 11.963], [7.912, 9.303, 5.877], [6.815, 9.372, 11.61], [6.58, 9.2, 9.986], [9.066, 6.73, 6.591], [6.248, 6.322, 11.655], [4.341, 6.862, 6.887], [4.889, 5.607, 5.982], [3.384, 1.688, 14.224], [9.337, 5.275, 5.909], [9.743, 3.681, 9.165], [9.128, 7.398, 17.873], [0.046, 7.358, 6.921], [2.463, 5.377, 10.331], [8.215, 2.977, 12.194], [7.828, 9.237, 7.511], [9.425, 9.248, 22.162], [1.069, 4.13, 18.377], [1.847, 5.752, 13.162], [0.037, 0.498, 21.882], [6.756, 7.498, 23.253], [5.605, 2.248, 23.692], [4.165, 2.246, 22.172], [2.797, 9.24, 23.634], [8.777, 5.182, 15.818], [0.352, 5.748, 23.698], [10.186, 2.588, 16.289], [5.605, 5.751, 23.692], [6.343, 2.902, 16.932], [6.632, 2.455, 19.668], [6.757, 3.999, 23.258], [2.795, 5.743, 23.646], [9.024, 0.796, 17.968], [0.038, 3.996, 21.885], [9.422, 2.248, 22.165], [2.863, 7.618, 19.362], [2.76, 0.496, 21.687], [5.285, 3.996, 21.876], [2.796, 2.238, 23.651], [6.218, 8.199, 19.185], [9.423, 5.748, 22.161], [3.98, 2.136, 19.969], [0.353, 2.245, 23.702], [6.764, 5.648, 19.194], [9.239, 2.266, 20.07], [3.412, 3.36, 14.175], [1.646, 6.644, 17.943], [5.179, 1.972, 18.306], [4.903, 3.757, 15.613], [8.744, 9.311, 19.72], [0.023, 2.352, 18.341], [5.286, 7.494, 21.867], [4.168, 5.744, 22.172], [2.762, 7.484, 21.686], [8.044, 2.252, 23.63], [7.927, 7.263, 19.558], [4.931, 1.605, 14.756], [3.498, 5.71, 19.91], [1.505, 7.493, 23.271], [1.503, 3.993, 23.278], [8.013, 3.998, 21.673], [8.319, 1.728, 14.62], [2.0, 9.967, 16.665], [8.012, 0.502, 21.673], [6.754, 0.499, 23.255], [9.242, 5.683, 20.061], [2.556, 0.464, 19.521], [8.044, 9.249, 23.623], [2.73, 3.842, 19.427], [1.471, 2.185, 19.917], [7.909, 0.737, 19.637], [2.76, 3.986, 21.694], [0.354, 9.246, 23.699], [4.17, 9.244, 22.164], [7.162, 9.001, 16.551], [1.505, 0.494, 23.273], [1.449, 1.029, 17.789], [0.041, 7.499, 21.877], [2.678, 6.594, 16.237], [5.605, 9.248, 23.685], [8.045, 5.752, 23.625], [0.967, 5.487, 15.491], [8.015, 7.496, 21.67], [3.846, 9.285, 20.068], [3.913, 0.272, 17.776], [5.283, 0.498, 21.87], [7.818, 4.117, 19.634], [5.517, 9.136, 17.724], [1.663, 9.237, 18.736], [6.618, 1.971, 13.138], [8.079, 6.293, 14.275], [8.889, 3.802, 17.998], [8.185, 3.212, 15.987], [3.349, 4.411, 12.028], [3.818, 7.942, 17.511], [0.023, 1.409, 14.535], [3.863, 3.439, 17.674], [1.723, 7.947, 13.206], [8.995, 9.346, 17.308], [6.606, 4.029, 14.613], [2.284, 8.286, 15.271], [6.124, 0.094, 12.333], [9.735, 5.104, 13.191], [4.289, 5.621, 15.738], [0.815, 3.227, 13.751], [6.367, 0.302, 18.438], [0.063, 9.804, 16.182], [10.231, 5.549, 17.43], [7.552, 5.533, 12.339]]}, "structure_after_r2SCAN": {"cell_angstrom": [10.5, 10.5, 29.0], "elements": "O O O O O Si Si O Si Si Si O Si Si O O O Si O Si Si O O Si Si Si O O O O O Si O O O O O O O O Si O O O Si O O O O O O O O Si O O O Si Si O Si Si Si O Si O Si O O O O O Hf O O O Hf O Hf O O O O O O O Hf O O O Hf Hf O O O O Hf O O O O O O Hf Hf O Hf O Hf O O Hf O O Hf Hf O O Hf O Hf O Hf O Hf O Hf O O Hf O Hf O O Hf O O O O O O O Hf Hf O Lu Lu O Zr Lu O Lu O Lu Zr O O O O O O O O Lu O", "tags": "101011000000111100101101001100010011001110100001010111001011010010110110211222221212112212212221212111111112222111222112211211122212121221211211111111111111111111111", "positions_angstrom": [[-0.016, 7.969, 11.393], [6.463, 9.793, 5.298], [6.24, 7.67, 12.125], [7.145, 3.904, 5.679], [4.816, 5.431, 12.195], [9.279, 0.83, 9.023], [5.062, 9.721, 6.136], [4.737, 3.018, 6.222], [2.286, 0.317, 6.216], [1.471, 7.931, 7.485], [6.609, 5.971, 8.571], [3.157, 4.156, 7.952], [8.648, 4.376, 11.817], [9.498, 8.575, 12.676], [1.226, 8.166, 9.087], [9.238, 4.694, 10.328], [5.326, 6.929, 8.197], [5.747, 4.28, 6.414], [3.326, 8.427, 11.848], [3.699, 2.698, 7.412], [0.515, 9.059, 10.222], [3.275, 0.41, 12.841], [3.79, 0.089, 5.58], [0.614, 4.322, 13.695], [8.681, 3.822, 6.247], [6.807, 9.943, 8.566], [9.788, 9.959, 9.722], [1.512, 10.065, 10.997], [4.597, 8.189, 6.026], [6.177, 4.528, 7.965], [0.676, 4.201, 8.591], [3.994, 1.838, 10.134], [8.748, 3.639, 7.867], [8.982, 10.395, 5.359], [9.093, 7.397, 13.673], [6.631, 5.928, 10.147], [1.889, 9.407, 6.928], [8.011, 6.479, 7.851], [9.809, 2.173, 9.753], [7.643, 0.795, 8.994], [2.169, 4.166, 9.28], [4.516, 2.015, 8.631], [1.919, 0.29, 14.996], [9.978, 0.842, 7.575], [9.97, 1.032, 5.959], [5.452, 10.163, 7.675], [8.366, 7.775, 5.536], [2.558, 2.724, 10.142], [2.732, 6.909, 7.233], [0.077, 9.529, 13.364], [0.962, 0.732, 5.352], [4.815, 2.528, 11.348], [3.844, 0.239, 10.315], [3.078, 9.982, 11.523], [9.45, 2.54, 5.6], [2.49, 1.681, 7.089], [8.276, 9.286, 11.934], [7.912, 9.303, 5.877], [6.693, 9.143, 11.551], [6.558, 9.088, 9.911], [9.066, 6.73, 6.591], [6.127, 6.123, 11.657], [4.341, 6.862, 6.887], [4.889, 5.607, 5.982], [3.243, 0.994, 14.356], [9.337, 5.275, 5.909], [9.736, 3.684, 9.145], [8.676, 6.502, 17.483], [0.046, 7.358, 6.921], [2.399, 5.185, 10.481], [8.048, 2.927, 11.819], [7.828, 9.237, 7.511], [9.041, 8.324, 21.711], [0.789, 3.303, 18.073], [1.914, 5.342, 13.329], [-0.347, -0.426, 21.431], [6.372, 6.573, 22.802], [5.221, 1.324, 23.241], [3.781, 1.322, 21.721], [2.413, 8.315, 23.184], [8.442, 4.543, 15.502], [-0.032, 4.824, 23.247], [9.977, 1.919, 15.917], [5.221, 4.827, 23.241], [6.217, 2.441, 16.851], [6.223, 1.397, 19.231], [6.373, 3.074, 22.807], [2.411, 4.818, 23.195], [8.798, -0.078, 17.556], [-0.346, 3.072, 21.434], [9.038, 1.324, 21.714], [2.583, 6.742, 18.899], [2.376, -0.428, 21.236], [4.901, 3.072, 21.425], [2.412, 1.314, 23.2], [5.943, 7.399, 18.521], [9.039, 4.824, 21.71], [3.669, 1.164, 19.428], [-0.031, 1.321, 23.251], [6.31, 4.745, 18.877], [8.84, 1.36, 19.635], [3.342, 2.643, 14.085], [1.362, 5.867, 17.477], [4.856, 1.022, 17.66], [4.688, 3.191, 15.543], [8.389, 8.403, 19.285], [-0.269, 1.521, 17.992], [4.902, 6.57, 21.416], [3.784, 4.82, 21.72], [2.378, 6.56, 21.235], [7.66, 1.327, 23.179], [7.501, 6.326, 19.148], [4.522, 0.909, 15.434], [3.185, 4.819, 19.515], [1.121, 6.569, 22.82], [1.119, 3.069, 22.827], [7.629, 3.074, 21.222], [8.233, 1.309, 14.092], [1.652, 9.136, 16.324], [7.628, -0.422, 21.222], [6.37, -0.426, 22.804], [8.832, 4.761, 19.604], [2.244, -0.41, 19.134], [7.66, 8.324, 23.172], [2.448, 2.953, 19.047], [1.124, 1.298, 19.572], [7.554, -0.17, 19.153], [2.376, 3.061, 21.243], [-0.03, 8.321, 23.248], [3.786, 8.32, 21.713], [6.846, 7.814, 15.833], [1.121, -0.43, 22.822], [1.142, 0.202, 17.43], [-0.343, 6.574, 21.426], [2.349, 5.893, 15.702], [5.221, 8.324, 23.234], [7.661, 4.828, 23.174], [0.657, 4.679, 15.294], [7.631, 6.572, 21.219], [3.537, 8.392, 19.665], [3.61, -0.708, 17.334], [4.899, -0.426, 21.419], [7.332, 3.141, 19.146], [5.207, 8.256, 17.04], [1.375, 8.378, 18.362], [6.557, 1.827, 12.718], [7.692, 6.156, 14.466], [8.639, 2.99, 17.653], [7.955, 2.593, 15.637], [3.306, 4.0, 12.088], [3.518, 7.099, 17.084], [-0.083, 1.065, 14.071], [3.613, 2.681, 17.342], [1.767, 7.466, 12.738], [8.615, 8.458, 16.972], [6.282, 3.226, 14.327], [2.17, 7.697, 14.83], [5.965, -0.136, 12.222], [9.775, 4.818, 12.922], [4.071, 5.046, 15.411], [0.851, 2.819, 13.221], [6.23, -0.586, 17.612], [-0.226, 8.548, 16.063], [9.958, 4.759, 17.178], [7.449, 5.41, 12.391]]}, "run_times": ["melt and quench of 2 cells with the learned potential PET-MAD, 64 runs (165 atoms): 2,137 to 4,841 s each on 4 vCPUs (AMD EPYC, Intel Xeon).", "r²SCAN relaxation, 127 runs (165 atoms): 140 to 736 s each on 16 vCPUs (AMD EPYC, Intel Xeon).", "HSE06 single point, 4 runs (165 atoms): 404 to 910 s each on 16 vCPUs (AMD EPYC, Intel Xeon)."]}